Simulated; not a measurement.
{"material": "amorphous SiO₂/largely crystalline HfO₂ with an oxide layer of 75% Nb and 25% Sn", "family": "dipole layers between amorphous silica and largely crystalline hafnia", "design": {"dopant": "Nb", "codopant": "Sn", "share": 25}, "added_cations_1e14_per_cm2": {"Nb": 5.44, "Sn": 1.81}, "method": "Learned potentials made this structure. NEP89 quenched the two films, and PET-MAD relaxed them, and then, with every mass set to 25 u, melted the middle of the stack at 5000 K, held it at 3200 K for 4.5 ps, cooled it to 1400 K in 9 ps and then to 100 K, and relaxed it. r²SCAN at 500 eV (PAW, Γ point, dipole correction) then relaxed it for up to 12 steps, towards 0.12 eV/Å. Atoms tagged 0 stayed where the potentials put them, and those tagged 2 moved as one body. The undoped stacks' and crystalline oxides' values were calculated beforehand in the DFT code, with the same PAW files. A threshold shift is the vacuum step of a blank, which is the same stack with a layer of HfO₂, less this stack's.", "check_against_measurements": "This method missed its check: for six elements, differences between mean shifts were 0.32 V off, where 0.25 was allowed and predicting no change gives 0.44. That supports a large change's direction, and not its size. The other quantities are unchecked. No measured shift was compared for Nb. No measured shift was compared for Sn.", "limits": "There is no silicon channel, gate metal or fixed charge, and the layer was put at the interface by hand. The potentials have no explicit long-range electrostatics. PET-MAD's energies favour large dipoles more than r²SCAN's do, so it probably exaggerates differences between layers. The slab's free faces can set its gap. The melt's height is fixed by an assumed volume for each oxide, which the added thickness mostly repeats.", "note": "This is one small glass. Its step scatters from glass to glass by 0.6 to 1.2 V, depending on the layer, so only the mean of many is a prediction. A state's shares are as the DFT code divides it among the atoms, and another division would give other shares.", "zero_of_the_shifts": "The blank only adds HfO₂ to HfO₂, which should shift nothing, yet its vacuum step lies 0.26 ± 0.05 V from that of the stack with no layer, for an unknown cause. So the zero of these shifts is unsure by about that much, and those from the blank were mostly more negative than the measured ones. This layer's mean shift is negative from the blank and positive from the stack with no layer, so the calculation doesn't show which way it moves a threshold.", "threshold_shift_of_all_cells_V": {"mean": -0.261, "standard_error": 0.077, "cells": 123, "mean_from_the_stack_with_no_layer": 0.012}, "r2SCAN": {"vacuum_step_hafnia_less_silica_eV": -1.324, "slab_gap_eV": 2.943, "highest_filled_state_shares": {"O": 0.95, "Si": 0.0, "Hf": 0.04, "Sn": 0.0, "Nb": 0.0}, "lowest_empty_state_shares": {"O": 0.34, "Si": 0.0, "Hf": 0.06, "Sn": 0.02, "Nb": 0.58}, "threshold_shift_V": -0.351, "largest_force_left_eV_per_angstrom": 0.1, "dopants": {"Nb": {"effective_coordination_number": 5.21, "oxygen_bond_angstrom": 1.954, "share_of_its_oxygens_on_Si": 0.04, "share_of_its_oxygens_on_Hf": 0.85}, "Sn": {"effective_coordination_number": 4.76, "oxygen_bond_angstrom": 1.99, "share_of_its_oxygens_on_Si": 0.3, "share_of_its_oxygens_on_Hf": 0.4}}, "Si_O_Si_bridges": 45, "oxygens_on_one_Si": 6, "O_O_bonds": 0}, "structure_from_the_learned_potentials": {"cell_angstrom": [10.5, 10.5, 30.0], "elements": "O O O Si O O O Si Si Si O O O O Si O O O O O O O O O O Si Si O O O Si Si O Si O O Si O O O Si Si Si O Si O O Si O O O O O O O O Si O Si O O Si Si O Si O Si Si O Si O O O Hf O O Hf O O Hf O O O Hf O O Hf Hf Hf O O Hf Hf O O O Hf Hf O O O O O O O Hf O Hf Hf Hf O O O O O O O Hf O O Hf O O Hf O Hf O O O Hf Hf O Hf O O O O O O O O Hf Hf O Sn Nb O Nb O O Nb O O O Sn O O O O O O O O O Nb O Nb O Nb O O", "tags": "100111011010110110000010100110101110001000001010011100100010110000110111221221111112122221112211212222122111121212221111221121111111212112222121111111111111111111111111111", "positions_angstrom": [[6.431, 0.535, 11.776], [8.244, 7.063, 5.291], [1.873, 1.411, 7.11], [3.582, 5.525, 11.176], [8.564, 9.606, 12.028], [2.45, 6.256, 10.26], [1.326, 9.439, 7.379], [6.687, 6.404, 10.933], [9.616, 2.596, 9.694], [7.905, 9.722, 8.586], [7.156, 2.971, 12.449], [9.821, 8.393, 6.569], [6.683, 7.976, 11.471], [1.528, 2.758, 13.049], [4.308, 3.884, 6.499], [2.865, 0.688, 12.069], [5.099, 6.051, 10.907], [9.495, 9.501, 8.916], [7.973, 9.884, 5.375], [5.726, 4.216, 5.776], [7.394, 2.097, 5.643], [3.8, 10.243, 7.604], [9.752, 1.374, 12.857], [7.485, 3.846, 7.692], [7.384, 5.97, 9.488], [7.238, 3.66, 6.079], [0.405, 1.994, 6.859], [0.335, 2.454, 10.74], [5.877, 2.798, 10.147], [1.698, 5.361, 7.846], [2.693, 1.647, 13.388], [2.68, 9.256, 8.227], [3.611, 3.979, 10.659], [2.171, 9.874, 11.386], [8.298, 1.831, 10.299], [7.784, 0.582, 7.705], [1.443, 4.853, 6.315], [3.001, 4.612, 5.805], [3.081, 5.739, 12.711], [8.394, 4.509, 5.301], [8.338, 4.94, 8.55], [3.43, 1.327, 7.5], [1.965, 6.646, 8.785], [0.536, 7.417, 8.842], [7.104, 9.561, 11.366], [4.382, 4.26, 8.103], [9.279, 4.178, 9.591], [0.031, 8.687, 7.972], [7.431, 8.528, 7.548], [2.508, 9.686, 9.806], [6.189, 8.997, 18.591], [4.07, 2.438, 13.795], [0.649, 3.451, 6.222], [0.347, 5.81, 5.512], [6.916, 9.759, 9.783], [4.195, 2.248, 6.412], [9.213, 5.822, 5.827], [9.158, 5.789, 7.454], [8.057, 4.261, 12.864], [9.852, 1.128, 5.979], [2.624, 8.571, 12.233], [0.089, 2.667, 12.332], [8.248, 0.815, 6.151], [3.086, 7.684, 8.166], [8.273, 8.459, 6.132], [10.147, 2.132, 8.255], [9.915, 10.278, 12.584], [4.461, 3.274, 9.468], [3.798, 1.894, 8.972], [6.893, 2.006, 11.157], [0.558, 10.008, 11.484], [7.488, 5.55, 12.058], [9.227, 1.017, 22.434], [5.303, 9.853, 23.134], [10.462, 5.585, 20.623], [4.029, 2.711, 24.332], [5.502, 6.174, 22.822], [2.737, 9.379, 20.703], [9.592, 7.918, 21.985], [1.693, 4.407, 20.462], [0.565, 2.109, 16.66], [2.179, 6.289, 21.283], [6.658, 0.969, 18.139], [2.922, 7.736, 24.078], [8.231, 9.756, 20.19], [1.135, 4.387, 22.639], [5.396, 2.641, 22.792], [7.856, 0.974, 23.97], [0.465, 6.383, 22.622], [8.803, 4.914, 17.168], [0.692, 7.801, 18.871], [2.242, 0.862, 16.717], [2.682, 4.39, 23.941], [3.483, 9.691, 24.527], [8.862, 3.718, 22.035], [7.24, 6.868, 21.859], [0.064, 2.585, 22.898], [2.418, 0.78, 20.466], [6.102, 8.122, 23.623], [6.951, 5.961, 24.319], [3.889, 4.294, 22.296], [6.417, 4.359, 22.415], [6.237, 4.367, 18.472], [8.816, 9.495, 23.932], [1.228, 8.331, 23.169], [9.814, 6.122, 18.777], [6.131, 2.484, 20.666], [6.976, 7.658, 20.028], [7.502, 3.949, 20.381], [8.078, 7.595, 23.493], [2.921, 3.067, 16.447], [9.225, 2.644, 24.451], [3.397, 7.356, 18.429], [1.552, 2.72, 24.504], [1.653, 6.145, 24.383], [1.206, 0.728, 22.963], [0.437, 4.505, 15.307], [4.741, 2.922, 15.577], [0.046, 6.749, 13.655], [5.189, 6.609, 20.28], [10.314, 9.824, 22.37], [3.956, 7.764, 22.42], [0.425, 10.352, 20.471], [9.547, 5.944, 15.129], [6.24, 0.031, 24.709], [4.313, 5.547, 18.107], [2.445, 5.695, 16.996], [9.262, 0.519, 17.9], [8.004, 5.811, 19.71], [3.368, 7.601, 20.474], [6.509, 0.43, 20.259], [8.544, 7.88, 18.464], [7.989, 4.287, 23.817], [3.164, 9.514, 17.309], [6.52, 0.912, 22.405], [7.617, 6.707, 15.735], [8.532, 2.884, 19.065], [6.75, 2.726, 24.3], [9.381, 6.02, 23.829], [3.906, 0.914, 22.456], [4.108, 6.002, 24.341], [9.888, 9.493, 18.992], [2.782, 1.11, 24.102], [1.387, 2.497, 21.082], [9.877, 0.059, 15.704], [1.862, 7.598, 17.083], [4.952, 4.867, 16.147], [1.237, 3.871, 16.801], [4.563, 0.381, 19.478], [4.449, 1.162, 16.572], [4.861, 10.168, 17.697], [2.223, 1.319, 18.655], [10.327, 9.66, 14.014], [5.728, 9.219, 16.153], [1.927, 7.192, 13.409], [8.079, 4.642, 14.438], [0.084, 6.807, 16.713], [2.3, 7.784, 15.279], [8.643, 1.57, 15.656], [6.712, 3.027, 16.272], [0.654, 4.434, 18.547], [3.33, 4.448, 19.365], [9.633, 3.96, 12.519], [6.121, 6.646, 17.66], [7.141, 8.229, 16.825], [8.49, 9.184, 16.079], [6.936, 4.973, 16.789], [5.888, 9.254, 21.195], [8.06, 1.948, 17.467], [2.21, 0.808, 14.691], [0.764, 9.759, 16.916]]}, "structure_after_r2SCAN": {"cell_angstrom": [10.5, 10.5, 30.0], "elements": "O O O Si O O O Si Si Si O O O O Si O O O O O O O O O O Si Si O O O Si Si O Si O O Si O O O Si Si Si O Si O O Si O O O O O O O O Si O Si O O Si Si O Si O Si Si O Si O O O Hf O O Hf O O Hf O O O Hf O O Hf Hf Hf O O Hf Hf O O O Hf Hf O O O O O O O Hf O Hf Hf Hf O O O O O O O Hf O O Hf O O Hf O Hf O O O Hf Hf O Hf O O O O O O O O Hf Hf O Sn Nb O Nb O O Nb O O O Sn O O O O O O O O O Nb O Nb O Nb O O", "tags": "100111011010110110000010100110101110001000001010011100100010110000110111221221111112122221112211212222122111121212221111221121111111212112222121111111111111111111111111111", "positions_angstrom": [[6.47, 0.48, 11.773], [8.244, 7.063, 5.291], [1.873, 1.411, 7.11], [3.644, 5.507, 11.133], [8.62, 9.569, 12.046], [2.48, 6.23, 10.246], [1.326, 9.439, 7.379], [6.734, 6.379, 10.938], [9.624, 2.586, 9.693], [7.905, 9.722, 8.586], [7.168, 2.896, 12.401], [9.821, 8.393, 6.569], [6.749, 7.932, 11.517], [1.604, 2.659, 13.013], [4.308, 3.884, 6.499], [2.961, 0.682, 11.901], [5.15, 6.047, 10.855], [9.495, 9.501, 8.916], [7.973, 9.884, 5.375], [5.726, 4.216, 5.776], [7.394, 2.097, 5.643], [3.8, 10.243, 7.604], [9.797, 1.328, 12.846], [7.485, 3.846, 7.692], [7.426, 5.981, 9.49], [7.238, 3.66, 6.079], [0.405, 1.994, 6.859], [0.34, 2.47, 10.742], [5.91, 2.741, 10.101], [1.698, 5.361, 7.846], [2.82, 1.576, 13.255], [2.68, 9.256, 8.227], [3.672, 3.958, 10.653], [2.218, 9.854, 11.348], [8.325, 1.775, 10.279], [7.784, 0.582, 7.705], [1.443, 4.853, 6.315], [3.001, 4.612, 5.805], [3.19, 5.708, 12.675], [8.394, 4.509, 5.301], [8.338, 4.94, 8.55], [3.43, 1.327, 7.5], [1.965, 6.646, 8.785], [0.536, 7.417, 8.842], [7.161, 9.514, 11.386], [4.382, 4.26, 8.103], [9.258, 4.161, 9.602], [0.031, 8.687, 7.972], [7.431, 8.528, 7.548], [2.507, 9.668, 9.779], [6.405, 8.72, 18.399], [4.201, 2.375, 13.605], [0.649, 3.451, 6.222], [0.347, 5.81, 5.512], [6.944, 9.698, 9.803], [4.195, 2.248, 6.412], [9.213, 5.822, 5.827], [9.158, 5.789, 7.454], [8.054, 4.167, 12.83], [9.852, 1.128, 5.979], [2.723, 8.572, 12.194], [0.141, 2.62, 12.345], [8.248, 0.815, 6.151], [3.086, 7.684, 8.166], [8.273, 8.459, 6.132], [10.147, 2.132, 8.255], [9.982, 10.233, 12.593], [4.492, 3.256, 9.451], [3.798, 1.894, 8.972], [6.91, 1.936, 11.111], [0.61, 9.974, 11.477], [7.522, 5.481, 12.048], [9.4, 0.664, 22.222], [5.477, 9.501, 22.923], [10.649, 5.252, 20.412], [4.203, 2.358, 24.121], [5.676, 5.821, 22.611], [2.901, 9.039, 20.5], [9.755, 7.573, 21.768], [1.866, 4.05, 20.26], [0.765, 1.776, 16.358], [2.366, 5.937, 21.068], [6.802, 0.715, 17.957], [3.096, 7.384, 23.867], [8.427, 9.496, 19.976], [1.308, 4.034, 22.428], [5.57, 2.288, 22.58], [8.03, 0.621, 23.759], [0.639, 6.03, 22.41], [8.913, 4.472, 17.016], [0.914, 7.479, 18.656], [2.446, 0.521, 16.543], [2.856, 4.037, 23.73], [3.657, 9.338, 24.316], [9.033, 3.389, 21.842], [7.396, 6.522, 21.641], [0.238, 2.232, 22.688], [2.6, 0.444, 20.249], [6.276, 7.769, 23.412], [7.125, 5.609, 24.108], [4.062, 3.941, 22.085], [6.591, 4.007, 22.204], [6.441, 4.018, 18.271], [8.99, 9.142, 23.721], [1.402, 7.979, 22.958], [9.973, 5.789, 18.594], [6.279, 2.14, 20.474], [7.161, 7.332, 19.822], [7.599, 3.661, 20.183], [8.251, 7.243, 23.282], [3.108, 2.786, 16.349], [9.399, 2.291, 24.24], [3.633, 7.006, 18.236], [1.725, 2.367, 24.293], [1.827, 5.792, 24.172], [1.38, 0.375, 22.752], [0.603, 4.193, 15.115], [4.874, 2.668, 15.423], [0.183, 6.626, 13.499], [5.372, 6.245, 20.012], [10.488, 9.471, 22.159], [4.13, 7.411, 22.209], [0.609, 10.014, 20.251], [9.788, 5.675, 14.932], [6.414, -0.322, 24.498], [4.588, 5.18, 18.01], [2.591, 5.372, 16.83], [9.428, 0.392, 17.76], [8.194, 5.505, 19.512], [3.535, 7.272, 20.275], [6.695, 0.104, 20.064], [8.764, 7.587, 18.296], [8.162, 3.935, 23.606], [3.361, 9.198, 17.164], [6.693, 0.56, 22.194], [7.949, 6.516, 15.593], [8.724, 2.567, 19.019], [6.924, 2.374, 24.089], [9.555, 5.667, 23.618], [4.08, 0.562, 22.245], [4.281, 5.649, 24.13], [10.063, 9.267, 18.736], [2.956, 0.757, 23.891], [1.569, 2.144, 20.886], [10.043, 0.022, 15.712], [2.06, 7.242, 16.993], [5.108, 4.615, 16.009], [1.416, 3.57, 16.617], [4.727, 0.05, 19.291], [4.626, 0.861, 16.371], [5.061, 9.879, 17.502], [2.408, 1.054, 18.45], [10.446, 9.615, 14.001], [5.908, 8.907, 15.963], [2.04, 7.164, 13.32], [8.025, 4.468, 14.421], [0.221, 6.435, 16.544], [2.449, 7.582, 15.188], [8.732, 1.46, 15.579], [6.802, 2.784, 16.079], [0.806, 4.07, 18.349], [3.495, 4.079, 19.157], [9.668, 3.916, 12.602], [6.391, 6.338, 17.454], [7.372, 8.009, 16.664], [8.674, 9.071, 16.027], [7.128, 4.774, 16.46], [6.066, 8.895, 20.973], [8.122, 1.852, 17.349], [2.46, 0.628, 14.513], [0.908, 9.524, 16.836]]}, "run_times": ["melt and quench of 2 cells with the learned potential PET-MAD, 64 runs (171 atoms): 3,361 to 6,929 s each on 4 vCPUs (AMD EPYC, Intel Xeon).", "r²SCAN relaxation, 128 runs (171 atoms): 155 to 892 s each on 16 vCPUs (AMD EPYC, Intel Xeon).", "HSE06 single point, 4 runs (171 atoms): 633 to 824 s each on 16 vCPUs (AMD EPYC, Intel Xeon)."]}